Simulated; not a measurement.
{"material": "amorphous SiO₂/largely crystalline HfO₂ with an oxide layer of 75% W and 25% Yb", "family": "dipole layers between amorphous silica and largely crystalline hafnia", "design": {"dopant": "W", "codopant": "Yb", "share": 25}, "added_cations_1e14_per_cm2": {"W": 5.44, "Yb": 1.81}, "method": "Learned potentials made this structure. NEP89 quenched the two films, and PET-MAD relaxed them, and then, with every mass set to 25 u, melted the middle of the stack at 5000 K, held it at 3200 K for 4.5 ps, cooled it to 1400 K in 9 ps and then to 100 K, and relaxed it. r²SCAN in VASP at 420 eV (PAW, Γ point, dipole correction) then relaxed it for up to 12 steps, towards 0.12 eV/Å. Atoms tagged 0 stayed where the potentials put them, and those tagged 2 moved as one body. A threshold shift is the vacuum step of a blank, which is the same stack with a layer of HfO₂, less this stack's. The learned potential is poor for open 4f shells, so it melted Lu in place of Yb, and only the DFT relaxation tells the two apart. There Yb is trivalent, with its 4f electrons held in the core, so their levels are left out of the gap. Our DFT code has no PAW file of Eu, Gd or Yb with 4f in the core, so VASP calculated these cells. The undoped ones are our DFT code's.", "check_against_measurements": "This method missed its check: for six elements, differences between mean shifts were 0.32 V off, where 0.25 was allowed and predicting no change gives 0.44. That supports a large change's direction, and not its size. The other quantities are unchecked. No measured shift was compared for W. No measured shift was compared for Yb.", "limits": "There is no silicon channel, gate metal or fixed charge, and the layer was put at the interface by hand. The potentials have no explicit long-range electrostatics. PET-MAD's energies favour large dipoles more than r²SCAN's do, so it probably exaggerates differences between layers. The slab's free faces can set its gap. The melt's height is fixed by an assumed volume for each oxide, which the added thickness mostly repeats.", "note": "This is one small glass. Its step scatters from glass to glass by 0.6 to 1.2 V, depending on the layer, so only the mean of many is a prediction. A state's shares are of its weight inside VASP's PAW spheres, and another division would give other shares.", "zero_of_the_shifts": "The blank only adds HfO₂ to HfO₂, which should shift nothing, yet its vacuum step lies 0.26 ± 0.05 V from that of the stack with no layer, for an unknown cause. So the zero of these shifts is unsure by about that much, and those from the blank were mostly more negative than the measured ones. This layer's mean shift is negative from the blank and positive from the stack with no layer, so the calculation doesn't show which way it moves a threshold.", "threshold_shift_of_all_cells_V": {"mean": -0.183, "standard_error": 0.09, "cells": 126, "mean_from_the_stack_with_no_layer": 0.083}, "r2SCAN": {"vacuum_step_hafnia_less_silica_eV": 0.228, "slab_gap_eV": 1.646, "highest_filled_state_shares": {"O": 0.95, "Si": 0.0, "Hf": 0.05, "W": 0.0, "Yb": 0.0}, "lowest_empty_state_shares": {"O": 0.23, "Si": 0.01, "Hf": 0.0, "W": 0.75, "Yb": 0.0}, "threshold_shift_V": -2.614, "largest_force_left_eV_per_angstrom": 0.284, "dopants": {"W": {"effective_coordination_number": 4.45, "oxygen_bond_angstrom": 1.833, "share_of_its_oxygens_on_Si": 0.37, "share_of_its_oxygens_on_Hf": 0.44}, "Yb": {"effective_coordination_number": 5.83, "oxygen_bond_angstrom": 2.214, "share_of_its_oxygens_on_Si": 0.15, "share_of_its_oxygens_on_Hf": 0.77}}, "Si_O_Si_bridges": 41, "oxygens_on_one_Si": 14, "O_O_bonds": 0}, "structure_from_the_learned_potentials": {"cell_angstrom": [10.5, 10.5, 30.0], "elements": "O Si Si Si O O O Si O O O Si Si O Si O Si Si Si O Si O O Si O O O Si Si O O O O O Si O O Si O O Si O O O O Si O O Si O O O O Si O Si O O O Si Si O O Si O O O O O O O O Hf O O Hf O O O O Hf O O Hf Hf O Hf O O O Hf O Hf O O O O O Hf O Hf O O O Hf O O Hf O O Hf Hf O O Hf O O O O Hf Hf O O O O Hf O Hf O O Hf O O O Hf O O O Hf O Hf O O Hf O W O O W W O O O O O O O W O O O O O O W O O Yb W Yb O O O", "tags": "11100011111001000110111001011001110001011000001100101011000001110010000121212211121221122211111221212111221211112122221122111122221211222222112111111111111111111111111111111", "positions_angstrom": [[5.528, 0.392, 13.361], [4.574, 3.74, 11.298], [6.344, 7.448, 9.038], [1.159, 3.825, 5.845], [6.919, 7.622, 5.861], [6.469, 1.469, 6.082], [10.179, 3.929, 9.665], [9.619, 2.569, 10.364], [0.182, 2.905, 16.796], [7.559, 0.057, 11.091], [4.786, 8.781, 14.952], [8.874, 3.632, 6.17], [10.361, 4.846, 8.346], [10.075, 10.085, 12.3], [3.841, 4.795, 5.649], [1.033, 4.197, 7.432], [7.846, 0.888, 6.76], [7.232, 1.08, 9.798], [4.679, 10.012, 9.784], [4.77, 3.497, 5.25], [4.238, 0.809, 12.464], [10.011, 1.089, 9.823], [1.818, 9.351, 13.264], [8.081, 8.376, 6.744], [1.217, 0.791, 8.082], [0.291, 5.203, 12.437], [1.856, 8.238, 7.262], [1.988, 0.061, 14.356], [0.533, 10.465, 9.276], [8.982, 2.022, 6.464], [10.392, 9.069, 8.714], [4.543, 2.199, 11.746], [5.47, 8.599, 9.783], [4.037, 7.03, 17.012], [2.26, 1.358, 6.979], [3.602, 4.779, 7.248], [3.718, 9.927, 8.472], [0.239, 3.667, 12.987], [2.317, 4.683, 5.056], [7.973, 2.456, 10.27], [5.899, 9.826, 14.522], [7.567, 8.204, 8.304], [1.594, 2.268, 5.83], [10.159, 4.002, 5.219], [4.715, 6.122, 5.327], [6.066, 3.047, 6.133], [6.096, 4.264, 11.365], [5.641, 0.838, 9.644], [0.318, 7.854, 7.738], [0.245, 6.421, 8.512], [1.425, 9.944, 10.555], [8.157, 9.908, 6.203], [0.549, 7.674, 11.793], [4.162, 3.597, 8.19], [10.295, 2.639, 11.821], [6.727, 5.736, 11.595], [7.372, 3.883, 5.609], [3.384, 2.216, 7.791], [7.768, 0.681, 8.345], [3.17, 9.232, 7.096], [5.41, 7.195, 6.337], [4.031, 3.9, 9.768], [6.861, 6.421, 10.136], [0.935, 9.236, 11.932], [5.585, 6.609, 7.852], [2.811, 0.039, 6.203], [4.011, 10.213, 11.263], [9.612, 7.793, 6.617], [8.996, 4.578, 7.493], [4.389, 8.449, 6.405], [5.712, 3.369, 7.705], [2.6, 9.928, 15.734], [4.143, 10.491, 24.515], [7.928, 3.255, 16.212], [5.615, 10.492, 23.13], [2.401, 0.022, 20.539], [2.85, 8.749, 24.887], [8.135, 6.991, 22.936], [1.905, 6.184, 18.837], [1.606, 8.713, 21.236], [4.056, 5.632, 18.66], [8.138, 3.492, 22.937], [0.487, 0.018, 19.242], [4.143, 3.492, 24.518], [6.727, 5.245, 23.421], [6.852, 8.657, 21.266], [2.225, 6.895, 20.743], [5.61, 6.993, 23.128], [0.044, 1.742, 24.938], [0.043, 8.743, 24.94], [8.426, 6.792, 17.15], [5.851, 4.755, 18.208], [9.627, 1.948, 15.398], [8.129, 0.07, 19.637], [2.909, 3.971, 18.21], [2.889, 10.493, 22.929], [5.291, 8.741, 24.943], [3.233, 1.49, 19.46], [9.395, 3.492, 24.518], [1.492, 1.788, 21.311], [1.476, 5.246, 23.416], [8.571, 1.031, 17.149], [6.781, 5.303, 21.239], [5.411, 2.189, 16.461], [1.48, 1.744, 23.414], [0.359, 6.995, 23.125], [0.523, 3.583, 19.351], [6.73, 1.742, 23.423], [4.244, 9.844, 20.676], [4.372, 4.105, 20.297], [6.067, 10.353, 20.559], [10.065, 4.0, 21.119], [5.615, 3.493, 23.131], [6.85, 2.465, 18.581], [1.479, 8.744, 23.413], [0.364, 10.494, 23.124], [0.041, 5.244, 24.94], [5.288, 5.243, 24.944], [9.555, 6.906, 14.333], [6.324, 3.56, 20.319], [9.393, 6.993, 24.517], [8.141, 10.486, 22.937], [4.069, 6.834, 20.181], [1.563, 5.029, 21.318], [6.294, 1.759, 21.232], [2.596, 3.155, 20.148], [2.887, 3.494, 22.934], [9.398, 10.49, 24.517], [8.101, 5.245, 24.891], [8.104, 1.744, 24.892], [1.12, 4.666, 17.558], [2.847, 5.248, 24.887], [4.705, 4.566, 14.974], [9.535, 8.312, 20.204], [6.728, 8.743, 23.421], [2.883, 7.002, 22.931], [0.362, 3.495, 23.125], [2.851, 1.745, 24.886], [4.14, 6.994, 24.516], [5.291, 1.742, 24.943], [7.919, 6.931, 20.785], [9.204, 8.691, 17.442], [8.101, 8.742, 24.894], [6.204, 4.12, 16.395], [9.545, 5.79, 20.934], [8.28, 9.942, 12.638], [0.633, 0.825, 14.737], [2.644, 9.095, 18.447], [9.644, 6.676, 12.635], [6.634, 1.126, 17.298], [8.568, 8.119, 12.07], [9.612, 5.301, 17.582], [9.685, 3.463, 14.162], [5.847, 10.5, 18.424], [3.083, 6.496, 14.025], [6.928, 6.081, 15.934], [8.285, 5.518, 12.092], [3.016, 4.761, 14.188], [6.572, 10.477, 15.818], [7.125, 8.976, 13.808], [8.459, 3.362, 20.197], [3.054, 0.995, 13.55], [5.942, 6.577, 12.678], [3.728, 4.556, 12.395], [9.482, 9.606, 19.03], [8.42, 0.755, 13.836], [7.519, 6.915, 18.806], [9.02, 3.067, 18.188], [2.786, 8.427, 16.85], [5.329, 6.812, 14.594], [2.06, 4.796, 15.747], [1.32, 7.592, 16.551], [1.752, 3.484, 13.536]]}, "structure_after_r2SCAN": {"cell_angstrom": [10.5, 10.5, 30.0], "elements": "O Si Si Si O O O Si O O O Si Si O Si O Si Si Si O Si O O Si O O O Si Si O O O O O Si O O Si O O Si O O O O Si O O Si O O O O Si O Si O O O Si Si O O Si O O O O O O O O Hf O O Hf O O O O Hf O O Hf Hf O Hf O O O Hf O Hf O O O O O Hf O Hf O O O Hf O O Hf O O Hf Hf O O Hf O O O O Hf Hf O O O O Hf O Hf O O Hf O O O Hf O O O Hf O Hf O O Hf O W O O W W O O O O O O O W O O O O O O W O O Yb W Yb O O O", "tags": "11100011111001000110111001011001110001011000001100101011000001110010000121212211121221122211111221212111221211112122221122111122221211222222112111111111111111111111111111111", "positions_angstrom": [[5.347, 0.46, 13.418], [4.482, 3.786, 11.287], [6.338, 7.454, 9.046], [1.159, 3.825, 5.845], [6.919, 7.622, 5.861], [6.469, 1.469, 6.082], [10.173, 3.935, 9.661], [9.59, 2.58, 10.354], [0.081, 2.946, 16.685], [7.462, 0.063, 11.048], [4.668, 8.85, 15.079], [8.874, 3.632, 6.17], [10.361, 4.846, 8.346], [9.954, 10.048, 12.23], [3.841, 4.795, 5.649], [1.033, 4.197, 7.432], [7.846, 0.888, 6.76], [7.189, 1.109, 9.775], [4.678, 10.034, 9.773], [4.77, 3.497, 5.25], [4.126, 0.863, 12.426], [9.996, 1.108, 9.803], [1.7, 9.348, 13.271], [8.081, 8.376, 6.744], [1.217, 0.791, 8.082], [0.235, 5.213, 12.526], [1.856, 8.238, 7.262], [1.864, 0.126, 14.29], [0.516, 10.474, 9.278], [8.982, 2.022, 6.464], [10.392, 9.069, 8.714], [4.475, 2.246, 11.725], [5.48, 8.627, 9.77], [4.042, 6.992, 16.836], [2.26, 1.358, 6.979], [3.602, 4.779, 7.248], [3.718, 9.927, 8.472], [0.157, 3.647, 13.01], [2.317, 4.683, 5.056], [7.946, 2.478, 10.239], [5.778, 9.883, 14.54], [7.567, 8.204, 8.304], [1.594, 2.268, 5.83], [10.159, 4.002, 5.219], [4.715, 6.122, 5.327], [6.066, 3.047, 6.133], [6.011, 4.286, 11.392], [5.599, 0.887, 9.59], [0.318, 7.854, 7.738], [0.245, 6.421, 8.512], [1.384, 9.941, 10.57], [8.157, 9.908, 6.203], [0.457, 7.657, 11.793], [4.162, 3.597, 8.19], [10.252, 2.648, 11.807], [6.662, 5.749, 11.621], [7.372, 3.883, 5.609], [3.384, 2.216, 7.791], [7.768, 0.681, 8.345], [3.17, 9.232, 7.096], [5.41, 7.195, 6.337], [3.994, 3.926, 9.742], [6.83, 6.428, 10.156], [0.842, 9.224, 11.929], [5.585, 6.609, 7.852], [2.811, 0.039, 6.203], [3.999, 10.242, 11.237], [9.612, 7.793, 6.617], [8.996, 4.578, 7.493], [4.389, 8.449, 6.405], [5.712, 3.369, 7.705], [2.56, 10.138, 15.663], [4.033, 10.535, 24.344], [7.778, 3.145, 16.127], [5.505, 10.536, 22.959], [2.297, 0.049, 20.377], [2.74, 8.792, 24.716], [8.025, 7.034, 22.764], [1.798, 6.216, 18.683], [1.528, 8.746, 21.055], [3.955, 5.634, 18.492], [8.029, 3.535, 22.766], [0.398, 0.001, 19.048], [4.033, 3.535, 24.346], [6.617, 5.288, 23.25], [6.736, 8.671, 21.103], [2.144, 6.922, 20.593], [5.5, 7.036, 22.957], [-0.066, 1.785, 24.767], [-0.066, 8.786, 24.769], [8.323, 6.806, 16.983], [5.734, 4.75, 18.002], [9.517, 1.937, 15.378], [8.006, 0.115, 19.53], [2.781, 4.006, 18.024], [2.78, 10.536, 22.758], [5.181, 8.784, 24.772], [3.039, 1.504, 19.227], [9.285, 3.535, 24.347], [1.403, 1.82, 21.149], [1.367, 5.29, 23.245], [8.56, 1.032, 17.143], [6.655, 5.365, 21.089], [5.296, 2.186, 16.389], [1.37, 1.787, 23.243], [0.249, 7.039, 22.954], [0.403, 3.625, 19.218], [6.62, 1.785, 23.252], [4.151, 9.953, 20.538], [4.266, 4.083, 20.088], [5.985, 10.388, 20.454], [9.959, 4.054, 20.991], [5.505, 3.536, 22.96], [6.753, 2.496, 18.524], [1.369, 8.788, 23.242], [0.254, 10.537, 22.953], [-0.068, 5.287, 24.769], [5.178, 5.287, 24.772], [9.444, 6.967, 14.388], [6.221, 3.591, 20.249], [9.283, 7.036, 24.346], [8.031, 10.529, 22.766], [3.974, 6.824, 20.012], [1.455, 5.072, 21.153], [6.204, 1.799, 21.108], [2.473, 3.158, 19.954], [2.778, 3.538, 22.762], [9.288, 10.533, 24.346], [7.991, 5.288, 24.72], [7.994, 1.788, 24.721], [0.998, 4.726, 17.449], [2.738, 5.292, 24.716], [4.555, 4.598, 14.877], [9.393, 8.347, 19.984], [6.618, 8.786, 23.25], [2.773, 7.045, 22.76], [0.252, 3.538, 22.954], [2.741, 1.789, 24.715], [4.03, 7.038, 24.345], [5.182, 1.785, 24.772], [7.816, 6.973, 20.625], [9.046, 8.699, 17.234], [7.991, 8.785, 24.722], [6.09, 4.106, 16.228], [9.434, 5.836, 20.813], [8.153, 9.915, 12.608], [0.477, 0.84, 14.628], [2.74, 9.126, 18.288], [9.562, 6.677, 12.682], [6.559, 1.171, 17.249], [8.448, 8.076, 12.062], [9.493, 5.32, 17.426], [9.542, 3.442, 14.122], [5.72, 10.522, 18.322], [3.02, 6.598, 13.91], [6.844, 6.032, 15.783], [8.21, 5.495, 12.14], [2.876, 4.848, 14.093], [6.596, 10.51, 15.75], [6.905, 8.98, 13.73], [8.337, 3.481, 20.068], [2.851, 1.047, 13.381], [5.849, 6.586, 12.682], [3.549, 4.626, 12.277], [9.342, 9.666, 18.814], [8.312, 0.731, 13.785], [7.422, 6.893, 18.639], [8.936, 3.104, 18.106], [2.896, 8.539, 16.654], [5.204, 6.855, 14.599], [1.882, 4.95, 15.621], [1.408, 7.734, 16.347], [1.674, 3.448, 13.534]]}, "run_times": ["melt and quench of 2 cells with the learned potential PET-MAD, 64 runs (173 atoms): 2,274 to 6,916 s each on 4 vCPUs (AMD EPYC, Intel Xeon).", "r²SCAN relaxation in VASP, 128 runs (173 atoms): 1,358 to 14,206 s each on 16 vCPUs (AMD EPYC, Intel Xeon).", "HSE06 single point in VASP, 4 runs (173 atoms): 2,264 to 3,886 s each on 16 vCPUs (AMD EPYC, Intel Xeon)."]}